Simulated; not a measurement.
{"formula": "Na2In", "space_group": "C222_1", "property": "surface energy and work function", "of": {"face": "(0 1 0)", "termination": "half a plane of Na, with 2 In at 0.72 Å beneath it as cut"}, "method": {"name": "r²SCAN on a slab", "program": "dft"}, "notes": ["The cut leaves half of one plane on each side, and a face that ends in a whole plane can have very different values.", "The cut breaks 17.6 Na–In (3.23 to 3.67 Å) and 11.7 Na–Na (3.27 to 3.54 Å) bonds per nm², for the two new faces together.", "The slab is bare and stoichiometric. A learned potential (PET-OMat) chose its cut and starting positions, from which r²SCAN relaxed it."], "caution": "Some of these results are doubtful; see the notes after them.", "structure": {"cell": {"a": 8.787, "b": 13.744, "c": 11.632}, "sites": [["Na", "4a", 0.0888, 0, 0], ["Na", "4b", 0, 0.5663, 0.25], ["Na", "8c", 0.0887, 0.3622, 0.4171], ["Na", "8c", 0.1989, 0.1988, 0.1688], ["Na", "8c", 0.2256, 0.1223, 0.4577], ["In", "8c", 0.0435, 0.2128, 0.8775], ["In", "8c", 0.1742, 0.0523, 0.724]], "relaxed_in": "r²SCAN", "starting_structure": "a calculated one from the Materials Project", "slab": {"atoms": 48, "thickness_A": 13.7, "surface_cell": {"a": 8.79, "b": 11.63, "gamma": 90.0}}}, "values": {"surface_energy_J_per_m2": null, "work_function_eV": null}, "ground_state": {"method": "r²SCAN", "program": "dft", "energy_above_hull_meV_per_atom": 0, "magnetic_order": "none"}, "notes_on_the_results": {"notes": ["More than 3.5 Å below the face, neighbouring atoms move 0.5 Å against each other as the slab relaxes, so it may no longer be a piece of this crystal. So its figures are unreliable, and none is given as a value.", "The remaining notes are on the crystal's structure and ground state.", "Learned potentials relaxed some other structures of this formula and put them higher, and DFT didn't calculate them, so one may still be lower."], "on_the_method": {"known_error": "None applies, since it gives no value."}}, "run_times": {"this_property": ["The learned potential PET-OMat, first guess at the structure, which DFT may not use (24 atoms): 11 s on 4 vCPUs (AMD EPYC).", "The learned potential PET-OMat, screening and relaxations of candidate slabs, 3 runs (at most 112 atoms): from 62 s (1 face) to 8.0 min (12 faces) on 16 vCPUs (AMD EPYC), summing to 12 min.", "r²SCAN relaxation in a fixed cell, 6 runs (cell with vacuum): from 55 s (48 atoms, 20 k-points, 4 steps) to 3.6 min (48 atoms, 20 k-points, 11 steps) on 16 vCPUs, summing to 12 min.", "r²SCAN single point, 10 runs: from 31 s (24 atoms, 294 k-points) to 2.2 min (24 atoms, 315 k-points) on 16 vCPUs, summing to 13 min.", "Together these used 9.9 vCPU-hours.", "These runs were for 6 cuts of its faces together."]}}